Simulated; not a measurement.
{"material": "Hf0.5Zr0.5O2 with Al on 6.25% of the cation sites and compensating vacancies on 1.56% of the O sites, as a (111) film at +2% biaxial strain", "series": ["Hf0.5Zr0.5O2 with 2 Al on cation sites and 1 anion vacancy, in a cell of 32 formula units, as a (111) film: the strain changes", "Fluorite oxides with 2 Al on cation sites and 1 anion vacancy, in a cell of 32 formula units, as a (111) film at +2% strain: the host changes", "Hf0.5Zr0.5O2 with 2 X on cation sites and 1 anion vacancy, in a cell of 32 formula units, as a (111) film at +2% strain: the element X changes", "Hf0.5Zr0.5O2 with 2n Al on cation sites and n anion vacancies, in a cell of 32 formula units, as a (111) film at +2% strain: the number n changes"], "method": "Plane-wave PAW DFT in our DFT code, with static nuclei, in a neutral periodic cell of 32 formula units, Hf15Zr15Al2O63. Structures were searched with the learned potential PET-MAD, which also proposed the steps, and relaxed on r²SCAN+rVV10's forces at the k-point (¼, ¼, ¼). Values in r²SCAN, PBEsol and LDA are each relaxed again in that functional, on its own lattice, and HSE06's are single points on the r²SCAN+rVV10 structures. Energies, gaps and charges are taken on four k-points that include Γ, after a search for lower electronic states, which also tries spin in the main method, and in the others if the gap is narrow. A gap is between the last filled and the first empty level there, a defect's included. The smooth cutoff is centred at 570 eV, or 510 eV in HSE06. The film is a bulk cell with no surfaces, whose plane is held at this strain from the same composition's stress-free polar phase (positive is tensile). It can stretch and shear out of that plane. The polar phase's long axis is a, its polar and spacer layers alternate along b, and its polar axis is c. Space groups are those of the pure oxides. The starting state was tested for a plateau by relaxing its atoms further, towards 0.001 eV/Å, and then its cell if they moved, and any fall of over 0.5 meV per formula unit was kept. The reversed states and any minimum on a route weren't tested so. The cations are in one fixed quasi-random arrangement. Coordinations are Hoppe's effective ones, with their weighted bond lengths. The dopants' and vacancies' sites aren't searched again in the reversed state, so it can differ in energy. Uniform reversal is a climbing elastic band on which the rows of anions along c are held in step, as is the ions' net shift along a and b. The atoms are otherwise free. A barrier is its top over the starting state. That top wasn't tested for a second unstable direction, so a lower way may lie beside it. The polarisation is half the charge that a reversal moves along c, by Berry phases. Those phases, and the images' and the reversed state's energies, are at (¼, ¼, ¼). The steepest slope is the field along c at which the band's own path would run downhill throughout. Nothing is relaxed in a field, so it only estimates the intrinsic coercive field. Real films switch by nuclei and moving walls, at lower fields. The free path holds no atoms, and its barrier depends on the cell's size. It was searched with PET-MAD, on which its way between the saddles rests. The other methods have only the saddle that is highest in the main one.", "known_errors": ["The checks against measurements give mean differences, for r²SCAN+rVV10 unless another method is named. Our marks were set beforehand. A value's is in brackets, and changes between compositions or stresses have to be within 50% of their size, with 80% going the right way.", "The polarisation by the tetragonal route, against spontaneous ones inferred from Y-doped HfO2 films: 12% off on 3 values (mark 20%). This met our marks.", "That polarisation, against √3 times the remanent one of (111) HfO2 films with Ce, Y or Zr: 2.1 times as large on 5 values (mark 20%); the changes are 46% off; 2 of 2 go the right way. This missed our marks. A remanent value counts only the part of a film that is polar and switches.", "The steepest slope of a uniform reversal's energy against its polarisation, on the route where it's least, against the coercive fields along c of (111) HfO2 films with Ce, Y or Zr: 7.7 times as large on 5 values (mark 50%). This missed our marks. Films switch by nuclei and moving walls.", "Barriers have no measured values. Other dopants weren't checked, nor the effects of vacancies or strain.", "VASP's r²SCAN+rVV10 differs by 4% on 22 barriers (of 74 meV per formula unit on average).", "In undoped crystals, on 24 barriers (of 106 meV per formula unit on average), the differences from the RPA are 5% for r²SCAN+rVV10, 7% for r²SCAN, 5% for PBEsol, 9% for LDA and 12% for HSE06.", "The free path is searched twice, the second time harder, and the lower sound one is kept. ", "Our DFT code warns that the Berry phases' mesh is coarse, but 2×2×4 k-points changed 15 polarisations by 0.3% at most.", "Another quasi-random arrangement of the dopants changed 48 uniform barriers by 11% on average, and 37 meV per formula unit at most."], "doubts": ["Some of these results are doubtful; see the notes after them."], "starting_state": {"r²SCAN+rVV10": {"a_b_c_A": [5.273, 5.072, 5.062], "angles_deg": [91.6, 91.8, 91.3], "volume_per_cation_site_A3": 33.8, "by_element": {"Al": {"coordination": 5.1, "bond_A": 1.91, "bader_charge_e": 2.59}, "Hf": {"coordination": 6.5, "bond_A": 2.127, "bader_charge_e": 2.73}, "Zr": {"coordination": 6.4, "bond_A": 2.137, "bader_charge_e": 2.69}, "O": {"coordination": 3.2, "bond_A": 2.117, "bader_charge_e": -1.37}}, "mean_anion_shifts_from_fluorite_A": {"tetragonal_along_a": 0.371, "polar_along_c": 0.2, "antipolar_along_c": 0.253}, "mean_stress_in_the_plane_GPa": 3.4}, "gap_eV": {"r²SCAN+rVV10": 3.98, "HSE06": 5.11}}, "uniform_reversal": {"by the tetragonal structure": {"motion": "The threefold oxygens go back through their fluorite sites, and the same layers end polar.", "barrier_meV_per_formula_unit": {"r²SCAN+rVV10": 41.0, "r²SCAN": 40.2, "HSE06": 41.3}, "polarisation_uC_per_cm2": {"r²SCAN+rVV10": 35.8, "r²SCAN": 33.3}, "steepest_slope_as_a_field_there_and_back_MV_per_cm": {"r²SCAN+rVV10": [8.5, 6.2], "r²SCAN": [8.4, 7.0]}, "reversed_state's_energy_meV_per_formula_unit": {"r²SCAN+rVV10": 37.4, "r²SCAN": 35.2}, "r²SCAN+rVV10": {"tetragonal_minimum": "a distorted one, in which only 53% of the Hf and Zr that could have eight bonds keep them", "polarisation_normal_to_the_film_uC_per_cm2": 20.4, "anions'_mean_travel_against_the_cations_A": 0.396, "effective_charge_of_an_anion_over_that_travel_e": -1.94, "images": {"charge_switched_uC_per_cm2": [0.0, 5.0, 11.5, 20.7, 25.8, 31.9, 37.9, 44.8, 51.6, 58.0, 66.5, 69.7, 71.5], "energy_meV_per_formula_unit": [0.0, 5.2, 16.3, 22.6, 20.5, 13.3, 8.3, 12.6, 21.5, 31.2, 41.0, 39.5, 37.4], "largest_force_left_eV_per_A": 0.05}}, "top": {"r²SCAN+rVV10": {"a_b_c_A": [5.258, 5.076, 5.069], "angles_deg": [91.4, 91.9, 91.5], "volume_per_cation_site_A3": 33.78, "by_element": {"Al": {"coordination": 4.7, "bond_A": 1.897, "bader_charge_e": 2.59}, "Hf": {"coordination": 6.2, "bond_A": 2.114, "bader_charge_e": 2.73}, "Zr": {"coordination": 6.3, "bond_A": 2.134, "bader_charge_e": 2.69}, "O": {"coordination": 3.1, "bond_A": 2.108, "bader_charge_e": -1.37}}, "mean_anion_shifts_from_fluorite_A": {"tetragonal_along_a": 0.339, "polar_along_c": -0.164, "antipolar_along_c": -0.14}, "mean_stress_in_the_plane_GPa": 2.8}, "gap_eV": {"r²SCAN+rVV10": 4.16, "HSE06": 5.31}}}, "with the layers changing roles": {"motion": "The spacer layers turn polar as the polar ones turn into spacers. Halfway is the Pbcn structure, or the tetragonal one where the antipolar shift vanishes.", "barrier_meV_per_formula_unit": {"r²SCAN+rVV10": 54.9, "HSE06": 39.0}, "HSE06_along_the_band": {"about": "The r²SCAN+rVV10 top is image 8, where the start is 0. HSE06 was run on each inner image whose r²SCAN+rVV10 energy over the start is positive and exceeds 80% of HSE06's at that top, and its highest counts as its top. Its own path wasn't relaxed.", "energy_by_image_meV_per_formula_unit": {"5": 32.0, "6": 39.0, "7": 36.5, "8": 36.5, "9": 34.9, "10": 31.0, "11": 26.6, "the band's end": 26.2}}, "another_way": "In r²SCAN+rVV10 this band keeps an antipolar shift halfway, as the Pbcn structure does. A second band to the same state, begun by the tetragonal structure, has a barrier of 34.4 meV per formula unit. So this route's other values aren't for the lowest way to that state. It's also under the other routes' barriers to reversal.", "polarisation_uC_per_cm2": {"r²SCAN+rVV10": 34.7}, "steepest_slope_as_a_field_there_and_back_MV_per_cm": {"r²SCAN+rVV10": [10.5, 6.6]}, "reversed_state's_energy_meV_per_formula_unit": {"r²SCAN+rVV10": 27.4}, "antipolar_shift_near_halfway_A": {"r²SCAN+rVV10": 0.2}, "r²SCAN+rVV10": {"polarisation_normal_to_the_film_uC_per_cm2": 19.7, "anions'_mean_travel_against_the_cations_A": 0.382, "effective_charge_of_an_anion_over_that_travel_e": -1.95, "images": {"charge_switched_uC_per_cm2": [0.0, 1.4, 3.5, 7.3, 14.5, 30.0, 41.1, 44.1, 44.1, 49.9, 56.3, 63.2, 69.3], "energy_meV_per_formula_unit": [0.0, 0.7, 3.7, 9.9, 20.3, 35.0, 48.0, 54.9, 54.9, 49.5, 41.1, 31.9, 27.4], "largest_force_left_eV_per_A": 0.07}}, "top": {"r²SCAN+rVV10": {"a_b_c_A": [5.407, 5.025, 5.121], "angles_deg": [91.4, 89.7, 90.3], "volume_per_cation_site_A3": 34.77, "by_element": {"Al": {"coordination": 5.1, "bond_A": 1.909, "bader_charge_e": 2.59}, "Hf": {"coordination": 5.8, "bond_A": 2.093, "bader_charge_e": 2.73}, "Zr": {"coordination": 5.8, "bond_A": 2.11, "bader_charge_e": 2.69}, "O": {"coordination": 2.9, "bond_A": 2.088, "bader_charge_e": -1.37}}, "mean_anion_shifts_from_fluorite_A": {"tetragonal_along_a": 0.424, "polar_along_c": -0.044, "antipolar_along_c": 0.247}, "mean_stress_in_the_plane_GPa": 3.6}, "gap_eV": {"r²SCAN+rVV10": 4.01, "HSE06": 5.15}}}, "across the cation planes": {"motion": "The threefold oxygens go on through a plane of cations, by the Pbcm structure. That moves charge the opposite way to the other two routes.", "barrier_meV_per_formula_unit": {"r²SCAN+rVV10": 159.3, "r²SCAN": 167.8, "HSE06": 180.3}, "polarisation_uC_per_cm2": {"r²SCAN+rVV10": 80.1, "r²SCAN": 81.2}, "steepest_slope_as_a_field_there_and_back_MV_per_cm": {"r²SCAN+rVV10": [14.0, 16.2], "r²SCAN": [14.4, 16.2]}, "reversed_state's_energy_meV_per_formula_unit": {"r²SCAN+rVV10": 13.9, "r²SCAN": 12.6}, "r²SCAN+rVV10": {"polarisation_normal_to_the_film_uC_per_cm2": 45.6, "anions'_mean_travel_against_the_cations_A": 0.846, "effective_charge_of_an_anion_over_that_travel_e": -2.03, "images": {"charge_switched_uC_per_cm2": [0.0, 4.7, 11.8, 23.4, 38.3, 58.0, 82.4, 95.4, 108.8, 122.3, 136.2, 148.5, 156.2, 160.1], "energy_meV_per_formula_unit": [0.0, 4.2, 16.0, 43.1, 85.4, 136.1, 159.1, 153.3, 135.1, 103.9, 60.6, 28.7, 19.3, 13.9], "largest_force_left_eV_per_A": 0.04}}, "top": {"r²SCAN+rVV10": {"a_b_c_A": [5.305, 4.988, 5.084], "angles_deg": [92.3, 91.2, 91.9], "volume_per_cation_site_A3": 33.58, "by_element": {"Al": {"coordination": 4.8, "bond_A": 1.873, "bader_charge_e": 2.58}, "Hf": {"coordination": 6.3, "bond_A": 2.132, "bader_charge_e": 2.72}, "Zr": {"coordination": 5.9, "bond_A": 2.125, "bader_charge_e": 2.67}, "O": {"coordination": 3.0, "bond_A": 2.097, "bader_charge_e": -1.36}}, "mean_anion_shifts_from_fluorite_A": {"tetragonal_along_a": 0.343, "polar_along_c": 0.633, "antipolar_along_c": 0.667}, "mean_stress_in_the_plane_GPa": 6.4}, "gap_eV": {"r²SCAN+rVV10": 3.91, "HSE06": 5.0}}}}, "easiest_uniform_route": {"r²SCAN+rVV10": "with the layers changing roles", "note": "r²SCAN+rVV10 counts the second band with the layers changing roles. The other methods have only the first bands."}, "lowest_free_path_found": {"search": "PET-MAD relaxed 14 paths, towards 3 reversed states. The one that was kept, by its r²SCAN+rVV10 top, began as the route with the layers changing roles, taken as a moving front. It has 1 high summit in PET-MAD, of which r²SCAN+rVV10 refined 1. No path began from the second, lower band with the layers changing roles, which might have led to a lower one.", "barrier_meV_per_formula_unit": {"r²SCAN+rVV10": 27.0}, "r²SCAN+rVV10": {"barrier_eV_per_cell": 0.86, "barrier_over_the_lowest_uniform_one": 0.78, "rows_of_oxygen_at_the_top": {"under a fifth of the way": 1, "on their way": 1, "over four fifths of the way": 14}}, "top": {"r²SCAN+rVV10": {"a_b_c_A": [5.275, 5.058, 5.092], "angles_deg": [91.4, 91.5, 91.5], "volume_per_cation_site_A3": 33.93, "by_element": {"Al": {"coordination": 4.8, "bond_A": 1.889, "bader_charge_e": 2.59}, "Hf": {"coordination": 6.2, "bond_A": 2.12, "bader_charge_e": 2.73}, "Zr": {"coordination": 6.2, "bond_A": 2.131, "bader_charge_e": 2.69}, "O": {"coordination": 3.1, "bond_A": 2.109, "bader_charge_e": -1.37}}, "mean_anion_shifts_from_fluorite_A": {"tetragonal_along_a": 0.362, "polar_along_c": -0.156, "antipolar_along_c": 0.191}, "mean_stress_in_the_plane_GPa": 3.7}, "gap_eV": {"r²SCAN+rVV10": 4.03, "HSE06": 5.14}}}, "changes": {"from": "Hf0.5Zr0.5O2 with Al on 6.25% of the cation sites and compensating vacancies on 1.56% of the O sites, as a (111) film at 0% biaxial strain", "the barrier to uniform reversal by the tetragonal structure, in meV per formula unit": {"r²SCAN+rVV10": -8.2, "r²SCAN": -6.8, "HSE06": -2.1, "methods_agree_on_the_sign": "yes among these, but the polar phase isn't kept in PBEsol and LDA"}, "the barrier to uniform reversal with the layers changing roles, in meV per formula unit": {"r²SCAN+rVV10": -1.7, "HSE06": 3.7, "methods_agree_on_the_sign": "too close to tell among these, but the polar phase isn't kept in PBEsol and LDA, and there is no value in r²SCAN", "note": "The other case's record lists a doubt on this."}, "the barrier to uniform reversal across the cation planes, in meV per formula unit": {"r²SCAN+rVV10": 14.5, "r²SCAN": 10.2, "HSE06": 7.9, "methods_agree_on_the_sign": "yes among these, but the polar phase isn't kept in PBEsol and LDA"}, "the barrier on the lowest free path found, in meV per formula unit": {"r²SCAN+rVV10": 3.5, "note": "In the other case the free path's top may not be its true saddle. Its record lists a further doubt on this."}, "the polarisation that reverses by the tetragonal structure, in μC/cm²": {"r²SCAN+rVV10": -7.0, "r²SCAN": -7.0, "methods_agree_on_the_sign": "yes among these, but the polar phase isn't kept in PBEsol and LDA"}, "the polarisation that reverses across the cation planes, in μC/cm²": {"r²SCAN+rVV10": 7.3, "r²SCAN": 6.9, "methods_agree_on_the_sign": "yes among these, but the polar phase isn't kept in PBEsol and LDA"}}, "r²SCAN+rVV10_structure_at_the_top_by_the_tetragonal_structure": {"cell_A": [[10.514, -0.09, -0.17], [-0.176, 10.149, -0.17], [-0.176, -0.09, 10.136]], "fractional_positions": {"Al": "0.9875 0.9799 0.0590; 0.2731 0.4840 0.2646", "Hf": "0.0057 0.0068 0.5334; 0.0219 0.2435 0.7759; 0.9851 0.5064 0.5274; 0.9955 0.7527 0.2822; 0.2387 0.2581 0.4959; 0.2404 0.7297 0.5166; 0.5113 0.2451 0.2701; 0.5192 0.2437 0.7781; 0.4885 0.5002 0.0245; 0.4852 0.5006 0.5238; 0.5169 0.7447 0.2712; 0.7708 0.0092 0.7804; 0.7429 0.2318 0.0233; 0.7347 0.2375 0.5217; 0.7406 0.7404 0.0247", "Zr": "0.0016 0.2478 0.2625; 0.9943 0.5027 0.0236; 0.9906 0.7562 0.7753; 0.2518 0.9926 0.2691; 0.2681 0.0204 0.7551; 0.2341 0.2313 0.0275; 0.2593 0.4994 0.7640; 0.2417 0.7188 0.0498; 0.4851 0.0043 0.0246; 0.4884 0.9962 0.5221; 0.5096 0.7450 0.7775; 0.7571 0.0014 0.2722; 0.7595 0.4978 0.2679; 0.7594 0.4975 0.7683; 0.7346 0.7422 0.5300", "O": "0.1318 0.0978 0.1452; 0.0939 0.1259 0.3973; 0.1542 0.1344 0.6378; 0.1225 0.1040 0.8863; 0.0707 0.3328 0.0911; 0.1708 0.3608 0.3402; 0.0851 0.3639 0.6111; 0.1775 0.3567 0.8678; 0.1540 0.5845 0.1642; 0.0818 0.6372 0.4162; 0.1389 0.6250 0.6580; 0.0988 0.6536 0.9140; 0.0892 0.8476 0.1258; 0.1575 0.8657 0.3861; 0.0985 0.8859 0.6676; 0.3860 0.1300 0.1494; 0.3468 0.1205 0.4005; 0.4027 0.1295 0.6509; 0.3700 0.1438 0.8991; 0.3335 0.3917 0.1216; 0.4121 0.3744 0.3749; 0.3327 0.3945 0.6143; 0.4296 0.3987 0.8580; 0.3986 0.6331 0.1471; 0.3335 0.6070 0.3919; 0.3912 0.6373 0.6413; 0.3494 0.6327 0.8989; 0.3333 0.8894 0.1125; 0.4115 0.8770 0.3637; 0.3311 0.8933 0.6067; 0.4053 0.8930 0.8625; 0.6390 0.1122 0.1479; 0.5974 0.1130 0.3955; 0.6519 0.1061 0.6478; 0.6139 0.1051 0.8968; 0.5835 0.3510 0.1130; 0.6694 0.3513 0.3636; 0.5799 0.3481 0.6147; 0.6798 0.3487 0.8670; 0.6451 0.6119 0.1442; 0.5936 0.6101 0.3946; 0.6383 0.6080 0.6455; 0.6015 0.6130 0.8978; 0.5882 0.8562 0.1190; 0.6655 0.8578 0.3759; 0.5812 0.8492 0.6195; 0.6760 0.8547 0.8692; 0.8896 0.1149 0.1325; 0.8468 0.1481 0.3836; 0.9012 0.1345 0.6388; 0.8615 0.1611 0.8813; 0.8370 0.3861 0.1115; 0.9253 0.4064 0.3559; 0.8264 0.3976 0.6019; 0.9361 0.4134 0.8442; 0.8969 0.6275 0.1467; 0.8407 0.6421 0.3923; 0.8865 0.6361 0.6466; 0.8497 0.6385 0.8957; 0.8463 0.8753 0.1385; 0.9143 0.9007 0.3838; 0.8468 0.8829 0.6401; 0.9333 0.9084 0.8974"}}, "notes_on_the_results": {"doubts": ["In PBEsol, the polar phase distorted past our own limits for counting it as that phase, or changed its variant. It ended 0.25 Å rms from the pure polar phase, with 4 atoms over 0.7 Å from its sites, and 24% of the way to the monoclinic phase.", "In LDA, the polar phase distorted past our own limits for counting it as that phase, or changed its variant. It ended 0.26 Å rms from the pure polar phase, with 4 atoms over 0.7 Å from its sites, and 24% of the way to the monoclinic phase.", "A force of 0.06 eV/Å is left in the top of the route with the layers changing roles.", "In r²SCAN, the reversed state of the route with the layers changing roles relaxed to a structure nearer to the tetragonal phase. It ended 0.28 Å rms from the pure tetragonal phase, with 0 atoms over 0.7 Å from its sites, and 10% of the way to the antipolar phase.", "In r²SCAN+rVV10 the band with the layers changing roles turns sharply at its highest image, which thus wasn't climbing when the band ended. So that barrier is only that image's height, and may be no saddle's.", "In r²SCAN no saddle was found near the free path's top, so it has no value there.", "The structure found as the free path's top lies no higher than an end of its path in HSE06 (25.1 meV per formula unit), so it's no top there, and isn't given as a barrier."]}, "run_times": ["tighter r²SCAN+rVV10 relaxations of the phases in our DFT code, 6 runs (95 atoms): 75 to 161 s each on 8 vCPUs (AMD EPYC, Intel Xeon).", "one route's r²SCAN+rVV10 relaxations and elastic bands in our DFT code, with starts and steps from PET-MAD, 5 runs (95 atoms): 691 to 2,326 s each on 8 vCPUs (AMD EPYC, Intel Xeon).", "a search for paths with PET-MAD, and its r²SCAN+rVV10 saddles in our DFT code, 2 runs (95 atoms): 1,934 to 2,946 s each on 16 vCPUs (Intel Xeon).", "r²SCAN+rVV10 single points in our DFT code, with a search for lower electronic states and Bader charges (95 atoms): 1,411 s on 8 vCPUs (AMD EPYC).", "the phases, bands and saddle relaxed again in r²SCAN, in our DFT code, with steps from PET-MAD (95 atoms): 2,837 s on 8 vCPUs (AMD EPYC).", "tighter r²SCAN relaxations of the phases in our DFT code (95 atoms): 306 s on 8 vCPUs (AMD EPYC).", "r²SCAN single points in our DFT code, with a search for lower electronic states (95 atoms): 969 s on 8 vCPUs (Intel Xeon).", "the phases, bands and saddle relaxed again in PBEsol, in our DFT code, with steps from PET-MAD (95 atoms): 274 s on 8 vCPUs (AMD EPYC).", "tighter PBEsol relaxations of the phases in our DFT code (95 atoms): 224 s on 8 vCPUs (Intel Xeon).", "PBEsol single points in our DFT code, with a search for lower electronic states (95 atoms): 75 s on 8 vCPUs (AMD EPYC).", "the phases, bands and saddle relaxed again in LDA, in our DFT code, with steps from PET-MAD (95 atoms): 378 s on 8 vCPUs (AMD EPYC).", "tighter LDA relaxations of the phases in our DFT code (95 atoms): 348 s on 8 vCPUs (Intel Xeon).", "LDA single points in our DFT code, with a search for lower electronic states (95 atoms): 59 s on 8 vCPUs (AMD EPYC).", "HSE06 single points in our DFT code, with a search for lower electronic states (95 atoms): 3,529 s on 16 vCPUs (AMD EPYC).", "r²SCAN+rVV10 single points in our DFT code, with a search for lower electronic states and Berry phases (95 atoms): 4,988 s on 8 vCPUs (Intel Xeon).", "r²SCAN single points in our DFT code, with a search for lower electronic states and Berry phases (95 atoms): 1,251 s on 8 vCPUs (AMD EPYC).", "r²SCAN+rVV10 single points in our DFT code, with a search for lower electronic states (95 atoms): 174 s on 8 vCPUs (AMD EPYC).", "HSE06 single points in our DFT code, with a search for lower electronic states, 2 runs (95 atoms): 13 to 70 s each on one H100."]}